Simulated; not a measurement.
{"formula": "NiPdCu2", "space_group": "P4/mmm", "property": "relaxed structure and formation energy", "method": {"name": "r²SCAN", "program": "dft", "known_error": "On magnetic metals in our tests, it missed measured formation enthalpies by 0.08 eV per atom and volumes by 2% on average. Its competing phases and elements may have used any of our builds. Put on one zero, their energies agreed within 0.13 meV per atom in nine of ten, but about one magnetic run in fifty ended in another state."}, "notes": ["A learned potential took the relaxation's first steps, and DFT finished it. No distortion of lower symmetry was looked for, except any that an order of spins or orbitals brings, so the crystal may be unstable against one.", "The hull is built from a list of measured and predicted phases of these elements, in the same method. Most of those were relaxed by a learned potential and then loosely by DFT, which in a few left the potential's cell as it was.", "In our tests the cohesive energies of 22 transition metals missed by 0.4 eV per atom on average, and a compound carries its elements' errors in proportion.", "The states at the Fermi level are averaged over about 0.1 eV.", "The formation energy is relative to ferromagnetic fcc Ni, fcc Pd (ferromagnetic in r²SCAN, unlike the real metal; the moments lower that metal by about 10 meV per Pd atom) and fcc Cu.", "Our list of phases has no other structure of this formula, so none was compared.", "r²SCAN can give a metal moments that are too large, or that the real one lacks, and can choose the wrong order."], "caution": "Some of these results are doubtful; see the notes after them.", "structure": {"cell": {"a": 3.646, "c": 3.668}, "sites": [["Ni", "1a", 0, 0, 0], ["Pd", "1c", 0.5, 0.5, 0], ["Cu", "2e", 0, 0.5, 0.5]], "relaxed_in": "r²SCAN", "before_relaxation": {"source": "a calculated one from the Alexandria database", "space_group": "P4/mmm", "cell": {"a": 3.697, "c": 3.694}, "sites": [["Ni", "1a", 0, 0, 0], ["Pd", "1c", 0.5, 0.5, 0], ["Cu", "2e", 0, 0.5, 0.5]]}}, "values": {"formation_energy_eV_per_atom": 0.005, "energy_above_hull_meV_per_atom": 88, "cohesive_energy_eV_per_atom": 4.13, "band_gap_eV": 0.0, "states_at_fermi_level_per_eV_per_atom": 0.63, "unenhanced_sommerfeld_coefficient_mJ_per_K2_per_mol_of_atoms": 1.48, "density_g_per_cm3": 9.95, "volume_Å3_per_atom": 12.19, "magnetic_order": "antiferromagnetic", "kind_of_order_is_decided_in_this_method": true, "net_moment_μB_per_formula_unit": 0.0, "dimensions_of_bonding": 3, "is_polar": false, "nearest_neighbours_Å": {"Cu–Cu": 2.58, "Ni–Pd": 2.58}, "neighbours": {"Ni": "4 Pd at 2.58 Å and 8 Cu at 2.59 Å [cuboctahedron]", "Pd": "4 Ni at 2.58 Å and 8 Cu at 2.59 Å [cuboctahedron]", "Cu": "4 Cu at 2.58 Å, 4 Ni at 2.59 Å and 4 Pd at 2.59 Å [cuboctahedron]"}, "shortest_distances_of_other_pairs_Å": {"Ni–Ni": 3.65, "Pd–Pd": 3.65}, "lowest_mixture_of_other_formulas": [{"formula": "PdCu3", "space_group": "P4/mmm", "share_of_atoms": 0.4, "formation_energy_eV_per_atom": -0.102, "structure_is_from": "the Materials Project"}, {"formula": "Pd3Cu4", "space_group": "R-3", "share_of_atoms": 0.35, "formation_energy_eV_per_atom": -0.121, "structure_is_from": "Alexandria"}, {"formula": "Ni", "share_of_atoms": 0.25}], "energy_above_that_mixture_meV_per_atom": 88}, "notes_on_the_results": {"notes": ["In its magnetic order, a distortion strains the crystal by up to 0.3%, which is averaged out in the structure that is given."]}, "run_times": {"relaxation_and_ground_state": ["The learned potential PET-OMat, first guess at the structure, which DFT may not use (4 atoms): 10 s on 4 vCPUs (Intel Xeon).", "r²SCAN single point, 11 runs: from 7 s (4 atoms, 640 k-points, spin-polarised, light settings) to 23 s (8 atoms, 384 k-points, spin-polarised, light settings) on 4 vCPUs (Intel Xeon), summing to 2.6 min.", "r²SCAN single point (8 atoms, 2,156 k-points, spin-polarised): 43 s on 16 vCPUs (Intel Xeon).", "r²SCAN relaxation (4 atoms, 686 k-points, spin-polarised, 6 steps): 25 s on 4 vCPUs (Intel Xeon).", "r²SCAN relaxation, 2 runs (spin-polarised): 23 s (4 atoms, 4,312 k-points, 6 steps) and 62 s (8 atoms, 2,156 k-points, 5 steps) on 16 vCPUs (Intel Xeon).", "r²SCAN single point with band energies (8 atoms, 2,156 k-points, bands at 373 k-points, spin-polarised): 53 s on 16 vCPUs (Intel Xeon).", "Together these used 61 vCPU-minutes."]}}